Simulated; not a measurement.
{"formula": "Hf2Ti3Sb2", "space_group": "C2/m", "property": "magnetic ground state among collinear orders", "method": {"name": "r²SCAN", "program": "dft", "known_error": "On metals with no moment on V to Ni or in an f shell in our tests, it told rightly whether a magnet has a net moment or is an antiferromagnet in 4 of 7, gave moments to 7 of 18 that have no magnetic order, and made weak magnets' moments several times too large. Its competing phases and elements may have used any of our builds. Put on one zero, their energies agreed within 0.13 meV per atom in nine of ten, but about one magnetic run in fifty ended in another state."}, "notes": ["The moments are spins alone, and a site's is that within a sphere whose radius is about 0.4 of its atom's shortest bond.", "A label such as Ti1 counts that element's sites, in the structure's order.", "The values with spin–orbit coupling rest on a further run, with no atom moved and the spins started along c. All the others leave it out.", "r²SCAN can give a metal moments that are too large, or that the real one lacks, and can choose the wrong order."], "caution": "Some of these results are doubtful; see the notes after them.", "values": {"magnetic_order": "antiferromagnetic", "kind_of_order_is_decided_in_this_method": true, "net_moment_μB_per_formula_unit": 0.0, "site_moments_μB": {"Ti1": [0.89, -0.89], "Ti2": [0.79, -0.79]}, "with_spin_orbit": {"sizes_of_spin_moments_μB": {"Ti": {"from": 0.79, "to": 0.89}}}, "without_it_on_the_same_k_points": {"sizes_of_spin_moments_μB": {"Ti": {"from": 0.79, "to": 0.89}}}, "list_of_orders": [{"order": "the ground state's order (spins opposed in all of the Ti2–Ti2 pairs at 3.01 Å, half at 3.18 Å, all of the Ti1–Ti1 pairs at 3.86 Å and half at 5.62 Å)", "energy_meV_per_magnetic_atom": -32}, {"order": "spins opposed in none of the Ti1–Ti1 pairs at 3.86 Å and all at 5.62 Å (0.7 μB on only 1/3 of the Ti)", "energy_meV_per_magnetic_atom": -5.7}, {"order": "spins opposed in all of the Ti2–Ti2 pairs at 3.01 Å, none at 3.18 Å, none of the Ti1–Ti1 pairs at 3.86 Å and all at 5.62 Å (0.3 to 0.7 μB on Ti)", "energy_meV_per_magnetic_atom": -2.4}, {"order": "parallel spins (0.7 μB on only 1/3 of the Ti)", "energy_meV_per_magnetic_atom": 0}]}, "structure": {"cell": {"a": 10.564, "b": 3.857, "c": 7.344, "beta": 108.27}, "sites": [["Hf", "4i", 0.4022, 0, 0.2573], ["Ti", "2a", 0, 0, 0], ["Ti", "4i", 0.1241, 0, 0.4413], ["Sb", "4i", 0.3209, 0, 0.807]], "relaxed_in": "r²SCAN", "starting_structure": "a calculated one from the Alexandria database"}, "ground_state": {"method": "r²SCAN", "program": "dft", "energy_above_hull_meV_per_atom": 68}, "notes_on_the_results": {"notes": ["By their coarse meshes of k-points, the list's energies can be several meV off.", "Spins are opposed in all of the Ti2–Ti2 pairs at 3.01 Å and in all of the Ti1–Ti2 pairs at 3.09 Å. The spins form alternating (1 1 −1) layers, 1.1 to 1.2 Å apart.", "This is the lowest state found from 15 collinear starts. The list's distances and energies, per Ti, are from rougher runs with fewer k-points, on one structure close to the final one. With the two compared states relaxed and with the full k-points, this state lies 24 meV per Ti below parallel spins. The list leaves out further states, from −0.3 up."]}}